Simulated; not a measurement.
{"formula": "Co2Rh3Pt3", "space_group": "Pmmm", "property": "magnetocrystalline anisotropy and orbital moments", "method": {"name": "r²SCAN with spin–orbit coupling, in the projected form, by second variation, summed by tetrahedra", "program": "dft", "known_error": "On 20 ferromagnetic metals in our tests, given their measured structures and orders, it had the measured easy direction for 16 and the anisotropy constant within a factor of two for 10, but another order can reverse its sign. r²SCAN has no unique form for spins that can tilt. On 60 random magnets with small cells, in the DFT code but with smearing, older PAW data and coarser k-meshes, the spin–orbit part in its multicollinear form, which we trust less, differed from the projected form's by a median of 21%, and had the other sign for 6. In the projected form, second variation came within 10% of self-consistent runs for 56 of the 58 of those that had both."}, "notes": ["The anisotropy field is 2K/M, the magnetic hardness is √(K/μ₀M²), and the bound on the energy product is for a coercivity as large as that field.", "With so heavy an element, second variation can be a third off a self-consistent result.", "The anisotropy is for 0 K, and includes the dipolar energy. We haven't tested the orbital moments against measurements.", "An element's sites are numbered as they come in the structure.", "The remaining notes are on the crystal's structure and ground state.", "r²SCAN puts the magnetic metals Cr, Fe and Co too low in energy beside many of their compounds, so one that has been made can seem unstable, most of all where that element is among its competing phases.", "r²SCAN can give a metal moments that are too large, or that the real one lacks, and can choose the wrong order."], "values": {"anisotropy_constant_MJ_per_m3": 1.42, "anisotropy_energy_meV_per_magnetic_atom": 0.49, "easy_axis": "b", "hard_axis": "c", "direction_is_clear_of_the_k_point_error": true, "anisotropy_field_T": 5.1, "magnetic_hardness_parameter": 1.91, "bound_on_the_energy_product_kJ_per_m3": 97, "spin_magnetisation_T": 0.7, "orbital_moments_μB": {"spins along b": {"Co": 0.08, "Rh1": 0.065, "Rh2": 0.063, "Rh3": 0.042, "Pt1": 0.057, "Pt2": 0.029}, "spins along a": {"Co": 0.072, "Rh1": 0.064, "Rh2": 0.049, "Rh3": 0.047, "Pt1": 0.072, "Pt2": 0.025}}}, "structure": {"cell": {"a": 3.84, "b": 3.852, "c": 7.503}, "sites": [["Co", "2q", 0, 0, 0.2453], ["Rh", "1b", 0.5, 0, 0], ["Rh", "1d", 0.5, 0, 0.5], ["Rh", "1e", 0, 0.5, 0], ["Pt", "1g", 0, 0.5, 0.5], ["Pt", "2t", 0.5, 0.5, 0.2478]], "relaxed_in": "r²SCAN", "starting_structure": "a calculated one from the Alexandria database"}, "ground_state": {"method": "r²SCAN", "program": "dft", "energy_above_hull_meV_per_atom": 11, "magnetic_order": "ferromagnetic"}, "notes_on_the_results": {"notes": ["Spin–orbit coupling is added to the collinear state by second variation. In r²SCAN the spin moments within atomic spheres are Co 2.28, Rh1 0.63, Rh2 0.52, Rh3 0.64, Pt1 0.24, Pt2 0.19 μB. The magnetic atoms are taken to be those of Co.", "The easiest direction is b. Spins along a cost 0.49 meV per magnetic atom more, and along c, the hardest, 0.59. The barrier between the first two is K = 1.42 MJ/m³, to within about 0.07 from the k-points and how they are summed.", "In meV per magnetic atom, the energy along a less that along b is made of +0.51 from spin–orbit coupling in second variation with smearing, −0.02 from removing the smearing and +0.00 from the dipolar fields between the atoms (without a sample's shape). Half the change in each element's spin–orbit energy is Co +0.04, Rh −0.13, Pt +0.64. That splits what two elements cause together equally between them, and would add up to the first part if second order were exact.", "Orbital moments are means over a site's atoms, projected on orthogonalised (Löwdin) atomic orbitals, in second variation, and positive where parallel to the atom's spin.", "The dipolar part is summed over the spin density of the run without spin–orbit coupling. It leaves out each atom's field on itself, taking an atom to be all the points that lie nearest to it.", "In its projected form, r²SCAN sees the spin density only along the direction that is being tested, so a tilt of the spins away from that direction has no exchange field.", "The finest k-mesh has 13,230 points. The directions' energies are summed on it by tetrahedra, which have no smearing but converge more slowly with the k-mesh. The density, the spin and orbital moments and the elements' shares have a Gaussian smearing of 0.1 eV. The PAW data and the cutoff, of 627 eV, are the defaults of the DFT code."]}, "run_times": {"this_property": ["r²SCAN single point (8 atoms, 490 k-points, spin-polarised): 2.6 min on 4 vCPUs (Intel Xeon).", "NumPy and SciPy, dipolar sum over the spin density: 11 s on 4 vCPUs (Intel Xeon).", "r²SCAN single point with force-theorem magnetic anisotropy, continued from the converged state, 2 runs (8 atoms, 490 k-points, spin-polarised): 17 min (3,920-point k-mesh for the non-self-consistent bands) and 34 min (13,230-point k-mesh for the non-self-consistent bands) on 4 vCPUs (Intel Xeon).", "Together these used 3.6 vCPU-hours."]}}